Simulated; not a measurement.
{"formula": "CaMn2Sb2", "space_group": "P-3m1", "property": "phonon spectrum", "method": {"name": "harmonic phonons by finite displacements in r²SCAN+rVV10", "program": "The DFT code for the forces and phonopy 4.13 for the interpolation, with our own scripts for the force constants and sums", "known_error": "In our tests of r²SCAN on magnetic insulators, mostly with a U, the highest optical frequency at Γ, without any longitudinal shift, was typically 1% from the measured one and at worst 35% (17 crystals), and the entropy, which lacks the spins' part, up to 22% too low (4)."}, "notes": ["The force constants are from frozen waves at 8 distinct wavevectors, on a superlattice that is at least 14 Å across.", "The LO–TO splitting is from Born charges and ε∞ found by perturbation theory with PBEsol+U, on the crystal as relaxed in PBEsol+U, with a U of 3.9 eV on Mn, so the longitudinal modes and the highest frequency are less sure than the rest.", "The optical frequencies at Γ are without the shift of the longitudinal modes.", "The sums over the modes are given whether or not the crystal survives to each temperature, and leave out anharmonicity, thermal expansion and the spins' part.", "An instability between the calculated wavevectors could be missed, as could a weak one to a uniform strain.", "The Debye temperature is that of a Debye spectrum with the same mean frequency, and can lie far from the usual one, which rests on the sound waves.", "The dispersion's lines are in the reciprocal axes of the conventional cell, and run from Γ up to the wave that doubles the primitive cell. A point with * is interpolated, which is least sure for the lowest branches, and can make a real mode imaginary. At ζ = 0 the longitudinal modes have their shift for that direction.", "The values leave out spin–orbit coupling.", "The remaining notes are on the crystal's structure and ground state.", "A non-collinear magnetic order, of which none was calculated, may be lower.", "Without a U, the gap in r²SCAN+rVV10 of a compound with moments on an open d shell can be several times too narrow.", "With spin–orbit coupling a gap in r²SCAN+rVV10 is usually too narrow, so it needn't be nearer the real one than the gap without.", "r²SCAN+rVV10 can choose the wrong magnetic order, or give one to a crystal that really has none."], "values": {"has_imaginary_modes": false, "highest_frequency_cm-1": 223, "optical_frequencies_at_gamma_cm-1": [71, 71, 125, 146, 146, 178, 179, 179, 180, 188, 188, 211], "highest_longitudinal_frequency_at_gamma_cm-1": 223, "frequencies_at_zone_boundary_cm-1": {"A": [48, 48, 51, 51, 70, 107, 147, 147, 170, 183, 183, 183, 183, 216, 219], "L": [48, 56, 78, 85, 105, 134, 142, 148, 159, 176, 179, 180, 184, 198, 209], "M": [60, 64, 74, 79, 109, 122, 145, 152, 161, 166, 176, 187, 191, 202, 205]}, "dispersion_cm-1": {"(ζ, 0, 0)": {"ζ = 0": [0, 0, 0, 71, 71, 125, 146, 149, 178, 179, 179, 180, 188, 211, 215], "ζ = 1/8*": [24, 25, 44, 72, 77, 119, 145, 151, 174, 179, 179, 183, 187, 209, 211], "ζ = 1/4": [42, 49, 72, 78, 87, 113, 144, 153, 165, 175, 180, 185, 189, 206, 206], "ζ = 3/8*": [54, 68, 69, 80, 103, 119, 145, 153, 157, 172, 177, 186, 192, 202, 205], "ζ = 1/2": [60, 64, 74, 79, 109, 122, 145, 152, 161, 166, 176, 187, 191, 202, 205]}, "(ζ, ζ, 0)": {"ζ = 0": [0, 0, 0, 71, 71, 125, 146, 149, 178, 179, 179, 180, 188, 211, 215], "ζ = 1/6*": [45, 63, 76, 80, 87, 114, 144, 153, 162, 175, 180, 186, 190, 202, 205], "ζ = 1/4": [59, 73, 74, 89, 104, 126, 147, 151, 152, 172, 176, 184, 188, 200, 203], "ζ = 1/3*": [67, 70, 70, 94, 125, 125, 143, 150, 150, 173, 173, 184, 184, 202, 202], "ζ = 1/2": [60, 64, 74, 79, 109, 122, 145, 152, 161, 166, 176, 187, 191, 202, 205]}, "(0, 0, ζ)": {"ζ = 0": [0, 0, 0, 71, 71, 125, 146, 146, 179, 179, 180, 188, 188, 199, 223], "ζ = 1/8*": [14, 14, 23, 70, 70, 123, 146, 146, 177, 179, 179, 187, 187, 202, 223], "ζ = 1/4*": [27, 27, 44, 65, 65, 119, 147, 147, 173, 180, 180, 186, 186, 208, 222], "ζ = 3/8*": [39, 39, 59, 59, 62, 112, 147, 147, 170, 182, 182, 185, 185, 213, 220], "ζ = 1/2": [48, 48, 51, 51, 70, 107, 147, 147, 170, 183, 183, 183, 183, 216, 219]}}, "density_of_states": {"bin_width_cm-1": 20, "percent_of_modes": [0, 1, 7, 16, 5, 8, 3, 17, 16, 17, 11, 0]}, "mean_frequency_cm-1": 138, "mean_frequency_by_element_cm-1": {"Ca": 154, "Mn": 153, "Sb": 115}, "debye_temperature_of_the_mean_frequency_K": 265, "widest_gap_cm-1": 8, "branch_groups": [{"branches": 6, "range_cm-1": [0, 134], "kinetic_energy_percent": {"Sb": 68, "Mn": 24}}, {"branches": 9, "range_cm-1": [142, 223], "kinetic_energy_percent": {"Mn": 50, "Ca": 28, "Sb": 21}}], "zero_point_energy_meV_per_atom": 25.7, "vibrational_free_energy_meV_per_atom": {"50 K": 25, "100 K": 20, "200 K": -3, "298 K": -37, "600 K": -186, "1000 K": -442}, "vibrational_entropy_J_per_K_mol_atoms": {"50 K": 4.9, "100 K": 14.3, "200 K": 28.7, "298 K": 38.0, "600 K": 55.1, "1000 K": 67.7}, "isochoric_heat_capacity_J_per_K_mol_atoms": {"50 K": 9.1, "100 K": 17.9, "200 K": 22.8, "298 K": 23.9, "600 K": 24.7, "1000 K": 24.8}, "isochoric_specific_heat_at_298_K_J_per_g_K": 0.304, "mean_on_site_force_constant_N_per_m": {"Ca": 59, "Mn": 84, "Sb": 115}, "rms_displacement_along_one_axis_at_298_K_Å": {"Ca": 0.11, "Mn": 0.108, "Sb": 0.098}, "rms_displacement_along_one_axis_at_0_K_Å": {"Ca": 0.055, "Mn": 0.049, "Sb": 0.039}, "rms_displacement_by_axis_at_298_K_Å": {"Ca": {"c": 0.108, "perpendicular to c": 0.111}, "Mn": {"c": 0.105, "perpendicular to c": 0.11}, "Sb": {"c": 0.097, "perpendicular to c": 0.099}}}, "structure": {"cell": {"a": 4.499, "c": 7.406}, "sites": [["Ca", "1a", 0, 0, 0], ["Mn", "2d", "1/3", "2/3", 0.3807], ["Sb", "2d", "1/3", "2/3", 0.7467]], "relaxed_in": "r²SCAN+rVV10", "starting_structure": "a calculated one from the Materials Project"}, "ground_state": {"method": "r²SCAN+rVV10", "program": "dft", "energy_above_hull_meV_per_atom": 0, "magnetic_order": "antiferromagnetic"}, "notes_on_the_results": {"notes": ["The zone's boundary is listed only where a wave doubles the cell. The softest mode there has 64% of its kinetic energy on Sb, 23% on Mn and 13% on Ca, and moves the atoms mostly perpendicular to c.", "The forces are those of its calculated antiferromagnetic order at 0 K."]}, "run_times": {"this_property": ["r²SCAN+rVV10 single point (5 atoms, 576 k-points, spin-polarised): 59 s on 4 vCPUs (AMD EPYC).", "r²SCAN+rVV10 single point, 10 runs (spin-polarised): from 30 s (5 atoms, 576 k-points) to 65 s (10 atoms, 288 k-points) on 16 vCPUs (AMD EPYC), summing to 7.0 min.", "r²SCAN+rVV10 single point, 30 runs (spin-polarised): from 33 s (10 atoms, 288 k-points) to 5.5 min (20 atoms, 144 k-points) on 16 vCPUs, summing to 75 min.", "PBEsol+U single point, 3 runs (5 atoms, spin-polarised): from 10 s (75 k-points) to 23 s (384 k-points) on 4 vCPUs (AMD EPYC), summing to 51 s.", "PBEsol+U relaxation (5 atoms, 196 k-points, spin-polarised, 6 steps): 28 s on 4 vCPUs (AMD EPYC).", "PBEsol+U single point with band energies, 4 runs (5 atoms, 320 k-points, spin-polarised): from 21 s (bands at 4 k-points) to 45 s (bands at 117 k-points) on 4 vCPUs (AMD EPYC), summing to 1.9 min.", "PBEsol+U DFPT permittivity and Born charges with their ground state (5 atoms, 240 k-points, 1,200-point non-uniform k-mesh for the field's response in a reduced basis, spin-polarised): 5.4 min on 32 vCPUs (AMD EPYC).", "phonopy, phonon spectrum and thermal properties from given force constants (5 atoms): 2 s on 4 vCPUs (AMD EPYC).", "phonopy, phonon density of states from given force constants (5 atoms): 1 s on 4 vCPUs (AMD EPYC).", "phonopy, phonon dispersion from given force constants (5 atoms): 1 s on 4 vCPUs (AMD EPYC).", "Together these used 25 vCPU-hours."]}}